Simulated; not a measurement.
{"compound": "Pd(C11H5F6N2)(hfac)", "formula": "C16H6F12N2O2Pd", "g_per_mol": 592.6, "ligands_with_charges_guessed_from_their_bond_lengths": {"C11H5F6N2": "FC(F)(F)c1cc(C(F)(F)F)c(-c2ccccn2)[n-]1, bound by 2 N", "hfac": "FC(F)(F)C(=O)C=C([O-])C(F)(F)F, bound by 2 O"}, "crystal": "The start is a measured structure (at 298 K, Pucci et al., 2009, doi:10.1039/b818603k; COD 7104239). As it's used here, it's in P-1 and is made of molecules, with 8 C16H6F12N2O2Pd in a primitive cell.", "method": "Plane-wave PAW DFT in VASP 6.6.1, at 520 eV, without spin–orbit coupling. rev-vdW-DF2 relaxed the crystal, with its cell and in its starting symmetry unless a mode at Γ proved clearly unstable, and the free molecule. r²SCAN-D4, r²SCAN+rVV10 and, in all but the dearest crystals, PBE0-D4 are single points on those structures. The compound is taken to stay this crystal and to evaporate whole: melting, other crystal forms, the loss of a ligand and decomposition weren't calculated, so a value doesn't show that it can be sublimed. Each molecule is in a cube that keeps it over 9 Å from its images, with a dipole correction. The crystal's k-mesh is 2×1×1 for its energies, in a primitive cell of 13.3×15.8×19.3 Å, and repeats over at least 10.5 Å for its relaxation. PBE0's exact exchange is cut off at 7 Å in both phases. No larger or smaller molecule was tried in the vapour. Its vibrations weren't calculated, so it has no vapour pressure, and the crystal's stability is untested.", "known_errors": ["In a check against measurements, rev-vdW-DF2 met our marks for enthalpies and temperatures, but missed our mark for changes between like compounds. They're mostly halides, carbonyls, cyclopentadienyls and β-diketonates, with no amide or alkoxide. Some vibrations, single points and gases' shapes were redone after its first scores.", "On 69 measured crystals the enthalpy's mean error was 13% in rev-vdW-DF2, 13% in r²SCAN-D4, 19% in r²SCAN+rVV10 and 11% in PBE0-D4, with biases of +8%, +3%, +17% and +3%. Part of that is the measurements', as two of one compound differ by 13% on average, in the 39 that have several. In rev-vdW-DF2 the change between 92 like pairs was off by 14 kJ/mol (81% of its mean size), with the right sign in 40 of the 53 changes of 10 kJ/mol or more.", "On 29, the kelvins at which a measured pressure is reached were off by 8%, 12%, 8% and 12%, in that order of methods, and the pressures by a mean 1.0, 1.6, 1.0 and 1.7 powers of ten. For the 16 metal-organics, hypothetical packings included, log10 of the calculated pressure over the measured one averaged +1.2, +1.9, +0.1 and +2.4, and 9 M(acac)3's entropies of sublimation were 12 to 20% too high, which r²SCAN+rVV10's high enthalpies offset.", "Hypothetical packings were off by 24% in 25 enthalpies and 15% in 6 temperatures, in rev-vdW-DF2. The worst temperature, ZrBr4's, was off by -44%.", "A second DFT program, our DFT code, repeated 44 early crystals' static energies on the same structures. It differed by a mean 1.5% in r²SCAN+rVV10, but was always lower in rev-vdW-DF2: by 4 to 7% for compounds with carbon, and by up to 18% for halides.", "In small crystals, 680 eV (six tested) or finer grids (five) moved the static energies by 0.6% at most. Another 3 Å on the least vacuum and the mesh's least repeat (eleven) moved them by up to 0.3%, or 2% in SbI3. A larger cell for the vibrations moved six crystals' entropies by up to 1.6%, and their lowest optical modes by up to 7%, but in 39 whose first cell had forces of over 0.04 eV/Å it moved the entropy by up to 6%, and in 17 of those a low mode by 10 to 58%. ", "For a random 30 early molecules of over 35 atoms, a longer search of the gas's shapes, from another seed, gained at most 0.6 kJ/mol (0.3% of the static energy). "], "spin": {"net_unpaired_electrons": "0", "about": "The lowest that was found in r²SCAN, for the molecule in its starting shape. It's held in both phases, with the crystal's molecules parallel.", "others_in_kJ_per_mol_above_it": {"2": 252}}, "sublimation": [{"change": "Pd(C11H5F6N2)(hfac), crystal → Pd(C11H5F6N2)(hfac), gas", "static_energy_kJ_per_mol": {"rev-vdW-DF2": 139.6, "r²SCAN-D4": 142.5, "r²SCAN+rVV10": 165.8, "PBE0-D4": 132.4, "range": "33.4 kJ/mol, 23% of their mean size"}, "enthalpy_at_298_K_kJ_per_mol_guessed_as_2RT_less": {"rev-vdW-DF2": 134.7, "r²SCAN-D4": 137.5, "r²SCAN+rVV10": 160.9, "PBE0-D4": 127.5, "range": "33.4 kJ/mol, 24% of their mean size"}}], "parts_of_the_first_static_energy_kJ_per_mol": {"parting_the_rigid_molecules_in_rev-vdW-DF2": 145.2, "their_relaxing_in_the_gas_in_rev-vdW-DF2": -5.5, "the_D4_term_of_r²SCAN-D4": 86.0, "the_D4_term_of_PBE0-D4": 147.2}, "in_rev-vdW-DF2": {"mean_bonds_Å": {"measured": {"Pd–O": 1.999, "Pd–N": 1.992}, "relaxed_crystal": {"Pd–O": 2.003, "Pd–N": 2.003}, "gas": {"Pd–O": 2.002, "Pd–N": 2.001}}, "crystal": {"density_g_per_cm3": 2.136, "short_contacts_between_molecules_Å": {"F···H": 2.3, "F···F": 2.57, "F···C": 2.89, "Pd···Pd": 3.32}, "space_group": "P-1", "hall_symbol": "-P 1", "cell_Å_and_degrees": [13.251, 15.834, 19.275, 85.234, 85.655, 66.253], "fractional_sites": "Pd 0.5950 0.3723 0.0105; Pd 0.0539 0.8890 0.0264; Pd 0.6021 0.8688 0.4905; Pd 0.9730 0.6158 0.4863; F 0.2913 0.3190 0.1325; F 0.1780 0.4179 0.0584; F 0.2573 0.4661 0.1335; F 0.4801 0.3439 0.7972; F 0.4919 0.2120 0.8490; F 0.3296 0.3271 0.8381; F 0.9240 0.5106 0.0817; F 0.9210 0.4689 0.1934; F 0.0012 0.3639 0.1167; F 0.5209 0.3611 0.2003; F 0.4401 0.5093 0.1702; F 0.5422 0.4632 0.2615; F 0.8360 0.9288 0.2730; F 0.9357 0.0096 0.2458; F 0.0169 0.8595 0.2660; F 0.7997 0.7426 0.0588; F 0.6621 0.8753 0.0795; F 0.7434 0.8512 0.9750; F 0.4030 0.9436 0.8560; F 0.4987 0.8016 0.8940; F 0.5202 0.9166 0.9382; F 0.3047 0.9587 0.1765; F 0.2144 0.8685 0.1846; F 0.1287 0.0170 0.1559; F 0.6430 0.8284 0.2471; F 0.6225 0.9692 0.2652; F 0.4843 0.9450 0.2283; F 0.2797 0.8101 0.4633; F 0.2236 0.9470 0.5048; F 0.2098 0.9345 0.3937; F 0.8920 0.7543 0.7290; F 0.8341 0.9052 0.7223; F 0.7637 0.8365 0.8041; F 0.4377 0.7789 0.6135; F 0.4008 0.8356 0.7169; F 0.3609 0.9292 0.6232; F 0.1433 0.7205 0.6396; F 0.2285 0.5702 0.6582; F 0.3119 0.6483 0.5963; F 0.3471 0.5842 0.3554; F 0.2213 0.7247 0.3352; F 0.2052 0.6058 0.2939; F 0.5043 0.6892 0.4695; F 0.5196 0.6416 0.3639; F 0.5776 0.5410 0.4532; F 0.9384 0.7205 0.3051; F 0.8585 0.6664 0.2352; F 0.0050 0.5716 0.2892; O 0.4514 0.3936 0.0639; O 0.5477 0.3339 0.9269; O 0.0112 0.9207 0.1254; O 0.9163 0.8692 0.0146; O 0.6140 0.8815 0.3871; O 0.4440 0.8835 0.4897; O 0.0736 0.6165 0.5592; O 0.0810 0.6186 0.4080; N 0.7408 0.3543 0.9617; N 0.6633 0.4080 0.0861; N 0.1111 0.8499 0.9300; N 0.1991 0.8992 0.0272; N 0.7580 0.8569 0.4955; N 0.6140 0.8544 0.5940; N 0.8588 0.6129 0.5598; N 0.8538 0.6244 0.4244; C 0.9417 0.3408 0.9002; C 0.8704 0.3165 0.8646; C 0.9123 0.3699 0.9677; C 0.3635 0.3594 0.9712; C 0.7223 0.4548 0.1769; C 0.7700 0.3242 0.8971; C 0.8102 0.3768 0.9985; C 0.7663 0.4068 0.0672; C 0.3716 0.3833 0.0383; C 0.4508 0.3368 0.9214; C 0.8047 0.4359 0.1233; C 0.6368 0.4366 0.1526; C 0.2733 0.3971 0.0910; C 0.4372 0.3053 0.8507; C 0.9107 0.4446 0.1288; C 0.5355 0.4427 0.1948; C 0.2086 0.7901 0.8014; C 0.1059 0.7889 0.8220; C 0.2619 0.8215 0.8460; C 0.8463 0.8904 0.1341; C 0.3544 0.9229 0.0380; C 0.0595 0.8194 0.8871; C 0.2122 0.8516 0.9111; C 0.2582 0.8824 0.9643; C 0.9282 0.9132 0.1588; C 0.8469 0.8705 0.0646; C 0.3552 0.8976 0.9698; C 0.2577 0.9227 0.0719; C 0.9279 0.9285 0.2366; C 0.7605 0.8365 0.0437; C 0.4427 0.8904 0.9158; C 0.2255 0.9417 0.1463; C 0.9683 0.8461 0.5115; C 0.9302 0.8521 0.4450; C 0.9008 0.8442 0.5699; C 0.4276 0.9053 0.3650; C 0.6071 0.8426 0.7120; C 0.8239 0.8574 0.4390; C 0.7939 0.8500 0.5614; C 0.7132 0.8493 0.6157; C 0.5345 0.8985 0.3472; C 0.3920 0.8956 0.4343; C 0.7104 0.8424 0.6893; C 0.5501 0.8500 0.6520; C 0.5698 0.9110 0.2708; C 0.2750 0.8975 0.4489; C 0.7977 0.8352 0.7358; C 0.4385 0.8490 0.6505; C 0.6926 0.6091 0.6541; C 0.7900 0.6087 0.6774; C 0.6797 0.6108 0.5830; C 0.2157 0.6310 0.4796; C 0.7289 0.6389 0.3455; C 0.8719 0.6101 0.6285; C 0.7637 0.6138 0.5354; C 0.7618 0.6202 0.4604; C 0.1637 0.6273 0.5446; C 0.1714 0.6256 0.4172; C 0.6831 0.6284 0.4120; C 0.8334 0.6364 0.3549; C 0.2141 0.6410 0.6098; C 0.2371 0.6342 0.3493; C 0.5732 0.6252 0.4242; C 0.9088 0.6480 0.2974; H 0.0199 0.3376 0.8755; H 0.8907 0.2927 0.8118; H 0.9673 0.3890 0.9960; H 0.2864 0.3574 0.9577; H 0.7245 0.4778 0.2279; H 0.7104 0.3073 0.8716; H 0.2475 0.7665 0.7506; H 0.0613 0.7648 0.7886; H 0.3428 0.8212 0.8312; H 0.7802 0.8875 0.1701; H 0.4165 0.9395 0.0604; H 0.9797 0.8200 0.9062; H 0.0511 0.8429 0.5181; H 0.9811 0.8528 0.3980; H 0.9298 0.8391 0.6220; H 0.3704 0.9188 0.3237; H 0.5771 0.8374 0.7655; H 0.7889 0.8629 0.3886; H 0.6268 0.6078 0.6913; H 0.8036 0.6068 0.7327; H 0.6039 0.6115 0.5643; H 0.2942 0.6382 0.4771; H 0.6910 0.6473 0.2960; H 0.9501 0.6092 0.6435"}, "gas": {"Pd(C11H5F6N2)(hfac)": {"search": "The learned potential OrbMol-v2 relaxed 16 shaken starts, with any groups turned, and no other isomer tried. DFT relaxed the shape that it has in the crystal's start, and the potential's lowest. They ended within 0.3 kJ/mol.", "ligand_atoms_at_bonding_distance": "Pd has 2 N and 2 O", "dipole_D": 6.26, "structure_Å": "Pd -0.105 0.075 -0.533; F -3.278 2.318 2.105; F -3.356 4.073 0.787; F -1.574 3.703 2.014; F -3.225 3.017 -3.699; F -1.266 2.367 -4.451; F -2.886 0.905 -4.198; F 4.378 -3.365 1.066; F 3.606 -3.814 3.074; F 2.677 -4.729 1.304; F 0.646 1.628 2.791; F 0.706 0.214 4.469; F -1.039 0.257 3.142; O -1.082 1.395 0.607; O -0.969 0.763 -2.207; N 0.905 -1.302 -1.578; N 0.879 -0.801 0.973; C 2.352 -3.275 -2.858; C 1.542 -2.405 -3.593; C 2.430 -3.145 -1.480; C -2.319 2.463 -1.165; C 1.863 -1.662 2.817; C 0.830 -1.428 -2.914; C 1.694 -2.139 -0.832; C 1.669 -1.860 0.576; C -1.915 2.244 0.158; C -1.822 1.717 -2.231; C 2.291 -2.414 1.714; C 0.998 -0.681 2.327; C -2.538 3.101 1.278; C -2.312 2.013 -3.656; C 3.222 -3.560 1.794; C 0.325 0.352 3.162; H 2.924 -4.055 -3.362; H 1.456 -2.476 -4.677; H 3.057 -3.813 -0.895; H -3.048 3.242 -1.368; H 2.146 -1.805 3.854; H 0.177 -0.719 -3.424"}}}, "run_times": ["r²SCAN single point on a molecule, to choose its spin, in VASP, 2 runs (39 atoms): 116 to 517 s each on 16 vCPUs (AMD EPYC).", "rev-vdW-DF2 relaxation of a crystal and its cell in VASP (312 atoms): 9,612 s on 32 vCPUs (AMD EPYC).", "single points on a crystal, up to r²SCAN+rVV10, in VASP (312 atoms): 3,007 s on 32 vCPUs (Intel Xeon).", "single points on a crystal, up to PBE0, in VASP (312 atoms): 27,443 s on 32 vCPUs (AMD EPYC).", "rev-vdW-DF2 single point on a molecule in its crystal's shape, in VASP, 4 runs (39 atoms): 216 to 260 s each on 16 vCPUs (AMD EPYC, Intel Xeon).", "a search of a molecule's shapes, with the learned potential OrbMol-v2 (39 atoms): 49 s on 8 vCPUs (AMD EPYC).", "rev-vdW-DF2 relaxation of a molecule in VASP, 2 runs (39 atoms): 2,539 to 3,062 s each on 16 vCPUs (AMD EPYC).", "single points on a molecule, up to r²SCAN+rVV10, in VASP (39 atoms): 910 s on 16 vCPUs (Intel Xeon).", "single points on a molecule, up to PBE0, in VASP (39 atoms): 1,542 s on 16 vCPUs (AMD EPYC)."]}